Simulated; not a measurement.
{"material": "amorphous P₁₁Te₈₉", "family": "selector and phase-change alloys", "design": {"base": "Te", "second": "P", "second_percent": 11, "third": null, "third_percent": 0, "fourth": null, "fourth_percent": 0}, "nominal_atomic_percent": {"P": 11.0, "Te": 89.0}, "method": "A learned potential (a NEP) cooled 6 melts of about 100 atoms (starting temperature 1200 K) at 0.7 to 2.1 K/ps, under 0.3 GPa, and another, PET-MAD, annealed them. r²SCAN+rVV10 then relaxed each glass's atoms and volume at 0 K. The melts were cooled under a load, which was chosen to bring six trial glasses near their measured densities. So fast a quench leaves more disorder than a real glass has, and the composition may really crystallise or unmix. VASP then calculated the cells in r²SCAN+rVV10 at one k-point, without spin. A cell counts as relaxed if no force is over 0.15 eV/Å. A learned potential proposes how the ions follow a strain or a field, and directions in which it slides are pinned. That can leave one cell's modulus a fifth too high. The moduli are Voigt's averages, an upper bound. Neighbours are counted within 0.4 Å of the sum of their covalent radii but not across four-membered rings, and their means are over the atoms. The mean bond length averages each kind of bond's median. The formation energy is from the elements' crystals and molecules, whose runs had their own cutoff and k-meshes, with no correction. The electrons' responses are plain r²SCAN's. The spectrum is of independent electrons on a finer mesh, with the empty bands raised by HSE06's shift. Tauc's line is fitted where α is 100,000 to 400,000 per cm. The index is at 1550 nm, from that spectrum alone. The index leaves out the defects' absorption, below the Tauc gap or under 0.25 eV in r²SCAN. A nearly gapless cell's index can be a fifth from the others'.", "check_against_measurements": {"summary": "Against measurements on chalcogenide films and glasses, this method's mean error, and its root-mean-square error in a change, were: density 3% low and 4% (32 cases, and 1 with no value); Young's modulus 14% low and 20% (32 cases); index 7% high and 11% (18 cases); dielectric constant κ 4% high and 24% (8 cases, and 2 with no value); Tauc gap 22% low and 29% (27 cases). Over amorphous materials of all sorts, they were 1% high and 2% for 50 bond lengths, and 1% high and 13% for 53 coordination numbers. Between like materials the Tauc gap did no better than predicting no change. There were too few cases to judge dielectric constant κ. No formation energy or thermal conductivity was compared.", "properties": {"density": {"bar": "met", "least_change_taken_as_resolved": "10%"}, "Young's modulus": {"bar": "missed, with an error in a change of 20%, against a bar of 13% and 44% for predicting no change", "least_change_taken_as_resolved": "22%"}, "refractive index": {"bar": "missed, with an error in a change of 11%, against a bar of 3.5% and 22% for predicting no change", "least_change_taken_as_resolved": "13%"}, "mean bond length": {"bar": "missed, with an error in a change of 2.7% among films, against a bar of 2% and 22% for predicting no change", "least_change_taken_as_resolved": "4%"}, "mean coordination number": {"bar": "missed, with an error in a change of 13% (15% among films), against a bar of 10% and 69% for predicting no change", "least_change_taken_as_resolved": "17%"}}, "failed": {"Tauc gap, between like materials": "an error in a change of 29%, against a bar of 9% and 24% for predicting no change"}}, "remarks": ["Tauc's line is fitted to the cells' mean r²SCAN spectrum of independent electrons, raised by that much, where α is 100,000 to 400,000 cm⁻¹."], "density_g_per_cm3": {"mean": 5.511, "standard_error": 0.014, "cells": 6}, "youngs_modulus_gpa": {"mean": 19.141, "standard_error": 1.282, "cells": 4}, "refractive_index": {"mean": 4.988, "standard_error": 0.095, "cells": 4}, "tauc_gap_ev": {"mean": 0.462, "standard_error": 0.054, "cells": 4}, "mean_coordination": {"mean": 2.316, "standard_error": 0.027, "cells": 6}, "mean_bond_length_angstrom": {"mean": 2.763, "standard_error": 0.006, "cells": 6}, "formation_energy_ev_per_atom": {"mean": 0.144, "standard_error": 0.002, "cells": 6}, "reuss_lower_bound_on_youngs_modulus_gpa": 16.989, "neighbours": {"P": {"P": {"number": 2.0, "median_distance_angstrom": 2.239}, "Te": {"number": 1.061, "median_distance_angstrom": 2.534}}, "Te": {"P": {"number": 0.131, "median_distance_angstrom": 2.534}, "Te": {"number": 2.093, "median_distance_angstrom": 2.853}}}, "spectrum": {"note": "Near and below the gap it includes the defect states that so fast a quench leaves.", "photon_energy_ev": [0.5, 1.0, 1.5, 2.0, 2.5, 3.0, 3.5], "epsilon_2": [19.724, 12.166, 19.987, 22.071, 21.06, 17.327, 12.678]}, "notes_on_the_results": {"remarks": ["3 of the 6 melts showed Bragg peaks at first, and ended amorphous only when cooled again, faster.", "Cell 1 gave no response to a field. Its gap in r²SCAN is under 0.25 eV, which is too narrow for a finite field.", "Cell 2 gave no response to a field. Its gap in r²SCAN is under 0.25 eV, which is too narrow for a finite field.", "Cell 2 gave no elastic constants. The learned potential, which proposes the ions' moves, kept sliding into other minima.", "Cell 3 gave no response to a field. Its gap in r²SCAN is under 0.25 eV, which is too narrow for a finite field.", "Cell 3 gave no elastic constants. The learned potential, which proposes the ions' moves, kept sliding into other minima.", "Cell 4 gave no response to a field. The electrons didn't reach self-consistency.", "HSE06's highest filled and lowest empty levels at Γ, which may be a defect's, lie 0.28, 0.50, 0.34, 0.65 eV apart in the cells. It puts the six levels on each side of the gap 0.26 eV further apart, on average, than r²SCAN does.", "The cells' own indices are 5.219, 4.896, 5.072, 4.776, and those cells' mean density is 5.500 g/cm³.", "These cells' mean spectrum absorbs at the index's wavelength (α is about 80,000 cm⁻¹), so that figure is the real part."]}, "run_times": ["melt and quench on a learned NEP in LAMMPS, and an anneal on PET-MAD-S 1.6, 6 runs (97 to 104 atoms): 1,280 to 1,867 s each on 4 vCPUs (AMD EPYC).", "r²SCAN+rVV10 relaxation in VASP, 6 runs (97 to 104 atoms): 1,602 to 4,271 s each on 16 vCPUs (AMD EPYC).", "a step, with no result, 4 runs: 134 to 9,501 s each on 16 vCPUs (AMD EPYC).", "r²SCAN+rVV10 elastic constants in VASP, 4 runs (97 to 104 atoms): 1,611 to 3,363 s each on 16 vCPUs (AMD EPYC).", "HSE06 levels in VASP, 4 runs (97 to 104 atoms): 189 to 295 s each on 16 vCPUs (AMD EPYC, Intel Xeon).", "r²SCAN optical spectrum in VASP, 4 runs (97 to 104 atoms): 510 to 934 s each on 16 vCPUs (AMD EPYC, Intel Xeon).", "r²SCAN+rVV10 elastic constants in VASP, with no result, 2 runs: 206 to 314 s each on 16 vCPUs (AMD EPYC, Intel Xeon)."]}